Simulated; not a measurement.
{"material": "Al₀.₂₅Ga₀.₇₅N/Al₀.₁₂₅Ga₀.₈₇₅N on GaN(0001)", "family": "junctions of wurtzite nitrides and oxides", "design": {"substrate": "GaN", "face": "0001", "first": "Al0.25Ga0.75N", "second": "Al0.125Ga0.875N"}, "junction": "Al₀.₂₅Ga₀.₇₅N/Al₀.₁₂₅Ga₀.₈₇₅N on GaN(0001)", "substrate": "GaN", "face": "0001", "method": "VASP. Each layer is strained to the substrate's lattice and relaxed in r²SCAN+rVV10. Its band edges are HSE06's, plus the shift that spin–orbit coupling gives the valence edge in r²SCAN. A superlattice of the two, relaxed in r²SCAN, lines them up. An alloy's conduction edge is the centre of its lowest unfolded valley.", "check_against_measurements": {"summary": "Against ten measured wurtzite junctions, all with GaN or ZnO as one side, changes in the barrier for holes were worse than predicting none. That comes from ScAlN on GaN, which missed a second-hand value (Jin et al., 2020, as quoted by Lonergan et al., 2026) by 0.79 eV. Our DFT code gives the same barrier within 0.01, and the cause is unchecked. Scandium was left out of these rules after that was seen. The other nine missed by 0.07 on average, where their measured barriers average only 0.11 and none is over 0.25, so they miss the bar too. Of four barriers for electrons, two came out at about half the measured value, and one at over twice it. Larger barriers are unchecked, and the gaps weren't scored.", "properties": {"barrier for electrons": {"bar": "missed, with only four measured junctions against the six needed, which were 0.18 eV off on barriers that average 0.33", "least_change_taken_as_resolved": "0.35 eV"}, "barrier for holes": {"bar": "missed, with an error in a change of 0.25 eV, or 0.09 without one junction with scandium, where predicting no change has 0.17 and the bar is half of that", "least_change_taken_as_resolved": "0.35 eV"}}, "failed": {"barrier for holes, counting one junction with scandium, which was then left out of the family": "an error in a change of 0.25 eV, against a bar of 0.09 and 0.17 for predicting no change"}}, "limits": "The atoms are at rest and the interfaces abrupt. Each layer is taken as coherent and uniform, whether or not it could be grown so. This method's gaps are mostly too small, by up to about 0.3 eV in cubic III–V compounds, 0.5 in cubic II–VI ones and 0.9 in ZnO, so it can close a narrow gap that is really open. On this polar face the layers' polarisation gives them fields. The barriers are the steps at the interfaces, without those. An alloy's small cell can split its top valence bands without any strain, which lifts its valence edge. The small cell also mixes the valleys, so the conduction edge can lie 0.3 eV above the cell's lowest level, and is then uncertain by about 0.1. The line-up is the mean over two cuts of the alloy's cell, of which the first is shown.", "definition": "A barrier is the step in energy that a carrier meets in passing from the first layer into the second, as the mean of the superlattice's two interfaces. For electrons it is the second layer's conduction edge less the first's, and for holes the first layer's valence edge less the second's.", "barriers_eV": {"HSE06": {"electrons": -0.14, "holes": -0.077}, "HSE06 with spin–orbit coupling": {"electrons": -0.14, "holes": -0.076}}, "alignment_as_calculated": "of type I, with both carriers in the second layer, though its smaller barrier is near enough to zero for the method's error to change the type", "fields_along_0001_in_the_superlattices_layers_MV_per_cm": [0.5, -0.7], "first_layer": {"material": "Al0.25Ga0.75N", "cell": "one special quasirandom structure of 32 atoms", "unstrained_a_by_Vegards_law_A": 3.162, "mean_strain_in_plane_percent": 0.63, "strain_along_growth_axis_percent": -0.18, "mean_tensile_stress_in_plane_GPa": 3.1, "mean_bond_lengths_A": {"Al–N": 1.901, "Ga–N": 1.952}, "band_gap_eV": {"HSE06": 3.684, "HSE06 with spin–orbit coupling": 3.683}, "HSE06_valleys_above_conduction_edge_eV": {"Γ": [0.0], "U": [1.89, 1.89, 1.88], "K": [2.65], "M": [2.69, 2.66, 2.66]}, "r2SCAN_splitting_of_top_two_valence_bands_by_strain_and_the_cells_low_symmetry_eV": 0.035, "structure_before_relaxing": {"cell_A": [[6.364, 0.0, 0.0], [-3.182, 5.511, 0.0], [0.0, 0.0, 10.217]], "symbols": ["Al", "N", "Ga", "N", "Ga", "N", "Ga", "N", "Ga", "N", "Al", "N", "Ga", "N", "Ga", "N", "Ga", "N", "Ga", "N", "Al", "N", "Ga", "N", "Ga", "N", "Ga", "N", "Al", "N", "Ga", "N"], "positions_A": [[0.0, 1.837, 1.277], [0.0, 1.837, 3.193], [1.591, 0.919, 3.831], [1.591, 0.919, 0.639], [0.0, 1.837, 6.386], [0.0, 1.837, 8.302], [1.591, 0.919, 8.94], [1.591, 0.919, 5.747], [-1.591, 4.593, 1.277], [-1.591, 4.593, 3.193], [0.0, 3.674, 3.831], [0.0, 3.674, 0.639], [-1.591, 4.593, 6.386], [-1.591, 4.593, 8.302], [0.0, 3.674, 8.94], [0.0, 3.674, 5.747], [3.182, 1.837, 1.277], [3.182, 1.837, 3.193], [4.773, 0.919, 3.831], [4.773, 0.919, 0.639], [3.182, 1.837, 6.386], [3.182, 1.837, 8.302], [4.773, 0.919, 8.94], [4.773, 0.919, 5.747], [1.591, 4.593, 1.277], [1.591, 4.593, 3.193], [3.182, 3.674, 3.831], [3.182, 3.674, 0.639], [1.591, 4.593, 6.386], [1.591, 4.593, 8.302], [3.182, 3.674, 8.94], [3.182, 3.674, 5.747]]}, "structure_after_relaxing": {"cell_A": [[6.364, 0.0, 0.0], [-3.182, 5.511, 0.0], [0.0, 0.0, 10.238]], "symbols": ["Al", "N", "Ga", "N", "Ga", "N", "Ga", "N", "Ga", "N", "Al", "N", "Ga", "N", "Ga", "N", "Ga", "N", "Ga", "N", "Al", "N", "Ga", "N", "Ga", "N", "Ga", "N", "Al", "N", "Ga", "N"], "positions_A": [[-0.002, 1.839, 1.278], [-0.004, 1.877, 3.183], [1.586, 0.923, 3.83], [1.555, 0.938, 0.673], [0.0, 1.843, 6.38], [-0.0, 1.839, 8.323], [1.593, 0.923, 8.95], [1.625, 0.94, 5.781], [-1.59, 4.59, 1.278], [-1.56, 4.571, 3.239], [0.001, 3.669, 3.828], [0.002, 3.634, 0.667], [-1.582, 4.59, 6.378], [-1.586, 4.593, 8.329], [0.007, 3.675, 8.951], [0.037, 3.692, 5.725], [3.183, 1.837, 1.269], [3.184, 1.839, 3.212], [4.776, 0.92, 3.839], [4.809, 0.936, 0.664], [3.184, 1.836, 6.385], [3.182, 1.833, 8.281], [4.771, 0.915, 8.94], [4.74, 0.9, 5.8], [1.589, 4.593, 1.28], [1.558, 4.574, 3.233], [3.179, 3.674, 3.85], [3.179, 3.676, 0.641], [1.586, 4.591, 6.372], [1.585, 4.593, 8.271], [3.175, 3.673, 8.927], [3.148, 3.654, 5.81]]}}, "second_layer": {"material": "Al0.125Ga0.875N", "cell": "one special quasirandom structure of 32 atoms", "unstrained_a_by_Vegards_law_A": 3.172, "mean_strain_in_plane_percent": 0.32, "strain_along_growth_axis_percent": -0.09, "mean_tensile_stress_in_plane_GPa": 1.6, "mean_bond_lengths_A": {"Al–N": 1.899, "Ga–N": 1.949}, "band_gap_eV": {"HSE06": 3.467, "HSE06 with spin–orbit coupling": 3.466}, "HSE06_valleys_above_conduction_edge_eV": {"Γ": [0.0], "U": [2.03, 2.03, 2.03], "K": [2.87], "M": [2.89, 2.9, 2.89]}, "r2SCAN_splitting_of_top_two_valence_bands_by_strain_and_the_cells_low_symmetry_eV": 0.006, "structure_before_relaxing": {"cell_A": [[6.364, 0.0, 0.0], [-3.182, 5.511, 0.0], [0.0, 0.0, 10.291]], "symbols": ["Al", "N", "Ga", "N", "Ga", "N", "Ga", "N", "Ga", "N", "Al", "N", "Ga", "N", "Ga", "N", "Ga", "N", "Ga", "N", "Ga", "N", "Ga", "N", "Ga", "N", "Ga", "N", "Ga", "N", "Ga", "N"], "positions_A": [[0.0, 1.837, 1.286], [0.0, 1.837, 3.216], [1.591, 0.919, 3.859], [1.591, 0.919, 0.643], [0.0, 1.837, 6.432], [0.0, 1.837, 8.361], [1.591, 0.919, 9.004], [1.591, 0.919, 5.788], [-1.591, 4.593, 1.286], [-1.591, 4.593, 3.216], [0.0, 3.674, 3.859], [0.0, 3.674, 0.643], [-1.591, 4.593, 6.432], [-1.591, 4.593, 8.361], [0.0, 3.674, 9.004], [0.0, 3.674, 5.788], [3.182, 1.837, 1.286], [3.182, 1.837, 3.216], [4.773, 0.919, 3.859], [4.773, 0.919, 0.643], [3.182, 1.837, 6.432], [3.182, 1.837, 8.361], [4.773, 0.919, 9.004], [4.773, 0.919, 5.788], [1.591, 4.593, 1.286], [1.591, 4.593, 3.216], [3.182, 3.674, 3.859], [3.182, 3.674, 0.643], [1.591, 4.593, 6.432], [1.591, 4.593, 8.361], [3.182, 3.674, 9.004], [3.182, 3.674, 5.788]]}, "structure_after_relaxing": {"cell_A": [[6.364, 0.0, 0.0], [-3.182, 5.511, 0.0], [0.0, 0.0, 10.3]], "symbols": ["Al", "N", "Ga", "N", "Ga", "N", "Ga", "N", "Ga", "N", "Al", "N", "Ga", "N", "Ga", "N", "Ga", "N", "Ga", "N", "Ga", "N", "Ga", "N", "Ga", "N", "Ga", "N", "Ga", "N", "Ga", "N"], "positions_A": [[0.0, 1.84, 1.289], [-0.0, 1.879, 3.19], [1.584, 0.922, 3.846], [1.553, 0.937, 0.676], [0.0, 1.844, 6.422], [-0.0, 1.839, 8.37], [1.587, 0.919, 9.016], [1.589, 0.919, 5.796], [-1.587, 4.592, 1.289], [-1.556, 4.574, 3.244], [-0.0, 3.668, 3.84], [0.0, 3.633, 0.67], [-1.582, 4.589, 6.421], [-1.586, 4.593, 8.376], [-0.0, 3.671, 9.018], [-0.0, 3.671, 5.739], [3.182, 1.836, 1.28], [3.182, 1.838, 3.225], [4.78, 0.922, 3.846], [4.811, 0.937, 0.676], [3.182, 1.835, 6.431], [3.182, 1.834, 8.385], [4.777, 0.919, 9.016], [4.775, 0.919, 5.796], [1.587, 4.592, 1.289], [1.556, 4.574, 3.244], [3.182, 3.676, 3.855], [3.182, 3.677, 0.654], [1.582, 4.589, 6.421], [1.586, 4.593, 8.376], [3.182, 3.676, 9.005], [3.182, 3.674, 5.805]]}}, "superlattice_before_relaxing": {"cell_A": [[6.364, 0.0, 0.0], [-3.182, 5.511, 0.0], [0.0, 0.0, 30.807]], "symbols": ["Al", "N", "Ga", "N", "Ga", "N", "Ga", "N", "Ga", "N", "Al", "N", "Ga", "N", "Ga", "N", "Ga", "N", "Ga", "N", "Al", "N", "Ga", "N", "Ga", "N", "Ga", "N", "Al", "N", "Ga", "N", "Al", "N", "Ga", "N", "Ga", "N", "Al", "N", "Ga", "N", "Ga", "N", "Ga", "N", "Ga", "N", "Al", "N", "Ga", "N", "Ga", "N", "Ga", "N", "Ga", "N", "Al", "N", "Ga", "N", "Ga", "N", "Ga", "N", "Ga", "N", "Ga", "N", "Ga", "N", "Ga", "N", "Ga", "N", "Ga", "N", "Ga", "N", "Al", "N", "Ga", "N", "Ga", "N", "Al", "N", "Ga", "N", "Ga", "N", "Ga", "N", "Ga", "N"], "positions_A": [[-0.002, 1.839, 1.278], [-0.004, 1.877, 3.183], [1.586, 0.923, 3.83], [1.555, 0.938, 0.673], [0.0, 1.843, 6.38], [-0.0, 1.839, 8.323], [1.593, 0.923, 8.95], [1.625, 0.94, 5.781], [-1.59, 4.59, 1.278], [-1.56, 4.571, 3.239], [0.001, 3.669, 3.828], [0.002, 3.634, 0.667], [-1.582, 4.59, 6.378], [-1.586, 4.593, 8.329], [0.007, 3.675, 8.951], [0.037, 3.692, 5.725], [3.183, 1.837, 1.269], [3.184, 1.839, 3.212], [4.776, 0.92, 3.839], [4.809, 0.936, 0.664], [3.184, 1.836, 6.385], [3.182, 1.833, 8.281], [4.771, 0.915, 8.94], [4.74, 0.9, 5.8], [1.589, 4.593, 1.28], [1.558, 4.574, 3.233], [3.179, 3.674, 3.85], [3.179, 3.676, 0.641], [1.586, 4.591, 6.372], [1.585, 4.593, 8.271], [3.175, 3.673, 8.927], [3.148, 3.654, 5.81], [-0.002, 1.839, 11.515], [-0.004, 1.877, 13.421], [1.586, 0.923, 14.068], [1.555, 0.938, 10.91], [-1.59, 4.59, 11.516], [-1.56, 4.571, 13.477], [0.001, 3.669, 14.066], [0.002, 3.634, 10.905], [3.183, 1.837, 11.507], [3.184, 1.839, 13.45], [4.776, 0.92, 14.077], [4.809, 0.936, 10.902], [1.589, 4.593, 11.518], [1.558, 4.574, 13.471], [3.179, 3.674, 14.088], [3.179, 3.676, 10.879], [0.0, 1.84, 16.646], [0.0, 1.879, 18.547], [1.584, 0.922, 19.203], [1.553, 0.937, 16.032], [0.0, 1.844, 21.779], [0.0, 1.839, 23.727], [1.587, 0.919, 24.373], [1.589, 0.919, 21.153], [-1.587, 4.592, 16.646], [-1.556, 4.574, 18.601], [0.0, 3.668, 19.197], [0.0, 3.633, 16.027], [-1.582, 4.589, 21.778], [-1.586, 4.593, 23.733], [0.0, 3.671, 24.374], [0.0, 3.671, 21.095], [3.182, 1.836, 16.637], [3.182, 1.838, 18.582], [4.78, 0.922, 19.203], [4.811, 0.937, 16.032], [3.182, 1.835, 21.788], [3.182, 1.834, 23.742], [4.777, 0.919, 24.373], [4.775, 0.919, 21.153], [1.587, 4.592, 16.646], [1.556, 4.574, 18.601], [3.182, 3.676, 19.212], [3.182, 3.677, 16.011], [1.582, 4.589, 21.778], [1.586, 4.593, 23.733], [3.182, 3.676, 24.362], [3.182, 3.674, 21.162], [0.0, 1.84, 26.946], [0.0, 1.879, 28.847], [1.584, 0.922, 29.503], [1.553, 0.937, 26.333], [-1.587, 4.592, 26.946], [-1.556, 4.574, 28.902], [0.0, 3.668, 29.497], [0.0, 3.633, 26.327], [3.182, 1.836, 26.937], [3.182, 1.838, 28.882], [4.78, 0.922, 29.503], [4.811, 0.937, 26.333], [1.587, 4.592, 26.946], [1.556, 4.574, 28.902], [3.182, 3.676, 29.512], [3.182, 3.677, 26.311]]}, "superlattice_after_relaxing": {"cell_A": [[6.364, 0.0, 0.0], [-3.182, 5.511, 0.0], [0.0, 0.0, 30.807]], "symbols": ["Al", "N", "Ga", "N", "Ga", "N", "Ga", "N", "Ga", "N", "Al", "N", "Ga", "N", "Ga", "N", "Ga", "N", "Ga", "N", "Al", "N", "Ga", "N", "Ga", "N", "Ga", "N", "Al", "N", "Ga", "N", "Al", "N", "Ga", "N", "Ga", "N", "Al", "N", "Ga", "N", "Ga", "N", "Ga", "N", "Ga", "N", "Al", "N", "Ga", "N", "Ga", "N", "Ga", "N", "Ga", "N", "Al", "N", "Ga", "N", "Ga", "N", "Ga", "N", "Ga", "N", "Ga", "N", "Ga", "N", "Ga", "N", "Ga", "N", "Ga", "N", "Ga", "N", "Al", "N", "Ga", "N", "Ga", "N", "Al", "N", "Ga", "N", "Ga", "N", "Ga", "N", "Ga", "N"], "positions_A": [[-0.002, 1.845, 1.276], [-0.003, 1.881, 3.181], [1.585, 0.923, 3.828], [1.55, 0.937, 0.673], [0.0, 1.844, 6.376], [0.001, 1.84, 8.32], [1.594, 0.923, 8.947], [1.625, 0.941, 5.778], [-1.581, 4.586, 1.274], [-1.556, 4.57, 3.235], [0.002, 3.67, 3.83], [-0.001, 3.626, 0.608], [-1.583, 4.59, 6.374], [-1.586, 4.594, 8.325], [0.008, 3.676, 8.949], [0.037, 3.693, 5.724], [3.183, 1.834, 1.27], [3.183, 1.838, 3.212], [4.776, 0.919, 3.836], [4.813, 0.937, 0.67], [3.184, 1.837, 6.38], [3.183, 1.835, 8.277], [4.771, 0.915, 8.937], [4.74, 0.899, 5.797], [1.58, 4.587, 1.269], [1.553, 4.573, 3.226], [3.178, 3.675, 3.843], [3.182, 3.676, 0.656], [1.586, 4.591, 6.37], [1.587, 4.594, 8.268], [3.176, 3.673, 8.928], [3.148, 3.654, 5.804], [0.0, 1.841, 11.509], [-0.0, 1.88, 13.409], [1.579, 0.924, 14.077], [1.557, 0.939, 10.907], [-1.587, 4.593, 11.517], [-1.554, 4.575, 13.476], [-0.0, 3.664, 14.07], [0.003, 3.636, 10.902], [3.184, 1.835, 11.512], [3.183, 1.835, 13.46], [4.786, 0.925, 14.08], [4.809, 0.936, 10.9], [1.588, 4.594, 11.524], [1.554, 4.576, 13.48], [3.183, 3.678, 14.079], [3.18, 3.677, 10.883], [0.0, 1.847, 16.64], [-0.0, 1.883, 18.542], [1.583, 0.921, 19.196], [1.55, 0.938, 16.036], [-0.0, 1.843, 21.778], [-0.001, 1.839, 23.73], [1.586, 0.919, 24.378], [1.589, 0.919, 21.151], [-1.579, 4.587, 16.636], [-1.553, 4.572, 18.595], [-0.0, 3.669, 19.199], [-0.0, 3.627, 15.971], [-1.584, 4.59, 21.777], [-1.587, 4.593, 23.737], [-0.0, 3.671, 24.378], [-0.0, 3.671, 21.098], [3.182, 1.834, 16.635], [3.182, 1.837, 18.58], [4.78, 0.921, 19.195], [4.813, 0.938, 16.038], [3.182, 1.835, 21.787], [3.182, 1.834, 23.746], [4.777, 0.919, 24.379], [4.775, 0.919, 21.15], [1.579, 4.587, 16.636], [1.552, 4.572, 18.595], [3.182, 3.677, 19.203], [3.182, 3.677, 16.023], [1.583, 4.59, 21.776], [1.586, 4.593, 23.737], [3.182, 3.676, 24.37], [3.182, 3.674, 21.158], [-0.0, 1.84, 26.952], [-0.0, 1.88, 28.852], [1.578, 0.923, 29.52], [1.553, 0.937, 26.342], [-1.586, 4.593, 26.957], [-1.554, 4.575, 28.917], [-0.001, 3.664, 29.513], [-0.001, 3.633, 26.335], [3.181, 1.834, 26.95], [3.181, 1.834, 28.9], [4.784, 0.923, 29.518], [4.81, 0.937, 26.342], [1.585, 4.592, 26.957], [1.552, 4.574, 28.917], [3.182, 3.678, 29.518], [3.181, 3.677, 26.325]]}, "run_times": ["r²SCAN+rVV10 relaxation of a strained layer in VASP, 2 runs (32 atoms): 1,285 to 1,412 s each on 16 vCPUs (AMD EPYC).", "r²SCAN and HSE06 levels of a strained layer in VASP, 2 runs (32 atoms): 2,444 to 2,691 s each on 16 vCPUs (AMD EPYC, Intel Xeon).", "r²SCAN levels of a strained layer, without and with spin–orbit coupling, in VASP, 2 runs (32 atoms): 847 to 875 s each on 16 vCPUs (Intel Xeon).", "r²SCAN relaxation of the superlattice in VASP, 2 runs (96 atoms): 816 to 1,706 s each on 60 vCPUs (AMD EPYC, Intel Xeon)."]}